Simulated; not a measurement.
{"material": "amorphous W₅₈Ta₃₇Y₅", "family": "amorphous metals", "design": {"base": "W", "second": "Ta", "second_percent": 37, "third": "Y", "third_percent": 5, "fourth": null, "fourth_percent": 0}, "nominal_atomic_percent": {"Ta": 37.0, "W": 58.0, "Y": 5.0}, "method": "One cell of this glass, which learned potentials quenched from the melt and DFT then relaxed. One cell's values scatter about the glass's. So fast a quench leaves more disorder than a real glass has, and the composition may really crystallise or unmix. VASP then calculated the cells in r²SCAN at one k-point, without spin. A cell counts as relaxed if no force is over 0.15 eV/Å. For the moduli, our DFT code relaxed the atoms of this cell further, to a tolerance of 0.01 eV/Å, in r²SCAN at one k-point, at VASP's volume and with spin treated as in VASP. No atom moved by more than 0.02 Å. Our DFT code then relaxed the atoms again under each of six strains, at ±1%. A cell gives no moduli if an atom then moves by over 0.15 Å. One k-point is coarse for a metal, so a finer mesh could move the moduli either way. The moduli are Voigt's averages, an upper bound. Neighbours are counted within the mean of their solid-angle shells, and their means are over the atoms. The mean bond length is over all those pairs. The check against measurements used each kind of bond's median instead, and not this mean. The formation energy is from the elements' crystals and molecules, whose runs had their own cutoff and k-meshes, with no correction.", "check_against_measurements": {"summary": "Against measurements on amorphous metals, this method's mean error, and its root-mean-square error in a change, were: density 3% high and 9% (31 cases); Young's modulus 9% low and 17% (58 cases, and 2 with no value). Over amorphous materials of all sorts, they were 1% high and 2% for 50 bond lengths, and 1% high and 13% for 53 coordination numbers. No formation energy or thermal conductivity was compared. Magnetisations were compared almost only for alloys rich in Fe, Co and Ni. The spins start parallel, so a dilute alloy can keep a moment here and really be no ferromagnet, as Co₄₅Y₅₅ did, with 0.12 T. Moduli for which DFT relaxed the atoms under strain, as here, weren't compared with measurements. In those that were, a learned potential proposed how the atoms shift, which relaxes them less fully, and so gives stiffer values. So this record's method is probably further below measured moduli, on average, than that comparison shows.", "properties": {"density": {"bar": "missed, with an error in a change of 9%, against a bar of 5.5% and 80% for predicting no change", "least_change_taken_as_resolved": "10%"}, "Young's modulus": {"bar": "unchecked", "least_change_taken_as_resolved": "22%"}}}, "atoms_in_the_cell": {"Ta": 37, "W": 58, "Y": 5}, "density_g_per_cm3": 16.599, "youngs_modulus_gpa": 155.26, "mean_coordination": 12.9, "mean_bond_length_angstrom": 2.987, "formation_energy_ev_per_atom": 0.285, "bulk_modulus_gpa": 213.591, "shear_modulus_gpa": 56.3, "failures": [], "structure_from_the_learned_potential": {"cubic_cell_side_angstrom": 12.13, "positions_angstrom": {"Ta": [[4.439, 11.097, 6.151], [3.675, 6.101, 4.289], [2.86, 7.955, 12.11], [0.631, 9.811, 0.707], [0.858, 11.489, 3.197], [2.716, 3.202, 0.141], [6.8, 6.408, 8.944], [1.697, 7.062, 6.637], [10.67, 6.248, 3.087], [11.361, 9.278, 3.452], [4.073, 3.709, 2.759], [6.402, 9.209, 4.535], [6.45, 6.324, 6.01], [7.042, 10.911, 7.187], [3.238, 5.931, 1.466], [4.625, 2.542, 10.525], [7.224, 1.658, 11.911], [8.075, 7.704, 11.317], [10.234, 2.634, 6.49], [9.991, 8.392, 1.111], [5.752, 3.937, 5.11], [8.261, 5.716, 1.594], [7.029, 3.241, 2.612], [10.021, 0.779, 11.643], [7.281, 9.47, 9.548], [10.185, 10.112, 10.684], [6.563, 1.591, 8.938], [11.733, 2.893, 11.507], [3.028, 9.207, 7.801], [2.379, 0.547, 5.465], [11.331, 1.631, 1.977], [11.66, 11.61, 6.181], [8.591, 5.012, 4.872], [5.613, 11.795, 11.216], [4.14, 5.368, 10.513], [9.437, 5.375, 8.013], [5.696, 6.711, 0.154]], "W": [[1.617, 9.904, 5.504], [7.615, 3.553, 7.317], [9.127, 10.239, 5.414], [4.108, 6.389, 7.52], [9.218, 2.624, 9.55], [4.815, 11.24, 8.797], [4.636, 8.495, 2.332], [3.073, 0.383, 10.768], [9.783, 7.879, 9.122], [11.66, 3.706, 8.904], [1.493, 2.136, 9.819], [8.324, 11.971, 9.732], [8.471, 0.862, 2.136], [5.478, 9.339, 11.954], [0.419, 11.444, 10.625], [8.171, 8.144, 6.885], [5.631, 4.093, 0.546], [9.15, 3.233, 0.612], [5.088, 1.408, 3.924], [3.814, 8.516, 5.157], [6.076, 11.177, 1.929], [8.64, 7.717, 3.95], [5.11, 3.953, 8.06], [4.568, 1.332, 1.198], [3.531, 1.622, 8.047], [1.254, 0.74, 0.523], [8.717, 0.706, 7.007], [1.25, 5.265, 11.106], [7.03, 11.849, 4.564], [9.973, 3.319, 3.433], [1.852, 11.698, 8.093], [5.69, 1.462, 6.45], [8.059, 10.715, 0.165], [3.242, 10.86, 1.013], [10.051, 0.311, 4.149], [11.085, 0.637, 8.826], [2.194, 7.238, 9.407], [7.159, 8.408, 1.77], [2.37, 4.377, 8.596], [6.086, 6.031, 3.072], [2.34, 1.507, 2.815], [7.165, 4.184, 10.458], [0.218, 9.622, 8.527], [4.745, 8.107, 9.804], [8.601, 10.276, 2.896], [5.639, 8.668, 7.304], [0.1, 8.127, 10.826], [3.897, 11.089, 3.536], [7.934, 2.165, 4.814], [0.454, 7.093, 1.244], [10.643, 11.205, 1.449], [1.039, 6.952, 3.976], [0.807, 2.036, 7.182], [2.172, 8.891, 2.804], [9.709, 10.291, 7.931], [2.707, 9.929, 10.451], [11.98, 6.359, 8.719], [0.184, 1.946, 4.564]], "Y": [[10.281, 5.575, 11.255], [0.739, 4.221, 2.273], [11.003, 7.934, 6.186], [11.933, 4.834, 5.813], [2.817, 3.573, 5.617]]}}, "structure_relaxed_by_dft": {"cubic_cell_side_angstrom": 12.121, "positions_angstrom": {"Ta": [[4.441, 11.12, 6.18], [3.658, 6.144, 4.255], [2.821, 7.959, 0.0], [0.632, 9.84, 0.701], [0.876, 11.473, 3.238], [2.703, 3.179, 0.183], [6.706, 6.405, 8.916], [1.656, 7.052, 6.668], [10.652, 6.257, 2.996], [11.338, 9.28, 3.431], [4.064, 3.685, 2.78], [6.389, 9.2, 4.577], [6.403, 6.33, 5.944], [7.061, 10.912, 7.189], [3.271, 5.901, 1.438], [4.638, 2.55, 10.546], [7.274, 1.678, 11.841], [8.045, 7.614, 11.271], [10.194, 2.675, 6.483], [9.955, 8.385, 1.069], [5.751, 3.894, 5.108], [8.259, 5.671, 1.533], [7.006, 3.166, 2.563], [10.071, 0.716, 11.625], [7.288, 9.468, 9.565], [10.178, 10.113, 10.667], [6.601, 1.645, 8.946], [11.774, 2.898, 11.468], [3.028, 9.248, 7.813], [2.343, 0.529, 5.475], [11.39, 1.613, 1.952], [11.628, 11.638, 6.198], [8.546, 4.987, 4.805], [5.618, 11.752, 11.222], [4.151, 5.353, 10.473], [9.376, 5.389, 8.036], [5.681, 6.696, 0.13]], "W": [[1.559, 9.861, 5.497], [7.585, 3.592, 7.287], [9.147, 10.233, 5.423], [4.098, 6.424, 7.546], [9.249, 2.666, 9.598], [4.812, 11.345, 8.766], [4.624, 8.419, 2.386], [3.113, 0.397, 10.774], [9.768, 7.879, 9.18], [11.614, 3.713, 8.869], [1.502, 2.155, 9.779], [8.358, 11.961, 9.712], [8.544, 0.835, 2.044], [5.496, 9.326, 12.027], [0.471, 11.447, 10.533], [8.129, 8.128, 6.912], [5.617, 4.084, 0.552], [9.267, 3.193, 0.601], [5.091, 1.381, 3.924], [3.79, 8.524, 5.196], [6.033, 11.132, 1.968], [8.63, 7.712, 3.96], [5.082, 3.961, 8.088], [4.649, 1.334, 1.207], [3.542, 1.675, 8.011], [1.32, 0.662, 0.519], [8.691, 0.741, 7.023], [1.292, 5.218, 11.071], [7.028, 11.839, 4.576], [9.978, 3.345, 3.385], [1.827, 11.756, 8.071], [5.722, 1.469, 6.457], [8.031, 10.683, 0.169], [3.283, 10.8, 1.075], [10.038, 0.326, 4.121], [11.05, 0.689, 8.827], [2.199, 7.235, 9.416], [7.164, 8.356, 1.8], [2.322, 4.393, 8.528], [6.056, 5.946, 3.038], [2.333, 1.513, 2.832], [7.193, 4.214, 10.498], [0.227, 9.591, 8.527], [4.728, 8.143, 9.821], [8.567, 10.287, 2.918], [5.634, 8.688, 7.339], [0.127, 8.134, 10.792], [3.861, 11.011, 3.591], [7.959, 2.156, 4.766], [0.431, 7.109, 1.256], [10.625, 11.17, 1.468], [1.023, 6.961, 4.021], [0.806, 2.064, 7.153], [2.136, 8.847, 2.795], [9.707, 10.268, 7.918], [2.747, 9.951, 10.465], [11.962, 6.348, 8.744], [0.182, 1.944, 4.539]], "Y": [[10.321, 5.56, 11.271], [0.739, 4.251, 2.299], [10.958, 7.943, 6.178], [11.871, 4.842, 5.793], [2.781, 3.596, 5.575]]}}, "run_times": ["melt and quench on the learned potential PET-MAD-S 1.6, 6 runs (100 atoms): 3,498 to 9,955 s each on 4 vCPUs (AMD EPYC, Intel Xeon).", "tight r²SCAN relaxation in our DFT code, 6 runs (100 atoms): 35 to 88 s each on 16 vCPUs (AMD EPYC, Intel Xeon).", "r²SCAN relaxations in our DFT code at a strain of each sign, 24 runs (100 atoms): 67 to 186 s each on 16 vCPUs (AMD EPYC, Intel Xeon)."]}